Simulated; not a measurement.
{"formula": "MnRh2O4", "space_group": "Fd-3m", "property": "lattice thermal conductivity", "of": {"temperature_K": 600}, "method": {"name": "the phonons' Boltzmann equation with three-phonon, four-phonon and isotope scattering but none by spins, and wave-like tunnelling between branches, on forces from r²SCAN+U", "program": "The DFT code, phono3py 4.13 and FourPhonon 1.3, with our own scripts for the force constants", "known_error": "In our test of r²SCAN near 300 K on 44 crystals that are bonded in three dimensions, it lay typically 13% above single crystals' measured values and 50% above polycrystals', and one in ten was off by a factor of 2. None of those was a metal or a magnet, or held hydrogen."}, "notes": ["The crystal is taken as perfectly ordered, and any mixing of its elements on one kind of site, as in a solid solution, would usually lower the conductivity, and greatly if their masses differ widely.", "The conductivity is a mean over directions, for the perfect lattice as it is at 0 K, whether or not that survives to this temperature.", "The force constants were fitted to the forces in 44 randomly displaced supercells, with Born charges found by perturbation theory with PBEsol+U, on the crystal as relaxed in that, with a U of 3.9 eV on Mn.", "The forces are those of the antiferromagnetic state that was calculated, at 0 K. Heat that the spins carry is left out, and so is their scattering of phonons. That scattering would lower the lattice's part, above all where the spins are disordered. In our test at 300 K, MnF₂, MnO and MnTe, and NiO and Fe₂O₃ with a U, came out at 0.7 to 1.4 times their measured conductivities, but Cr₂O₃ at 3.4 times.", "The strongest bonds set the cubic forces' share, which says little of a loosely held atom.", "The carriers' medians are weighted by the heat that each mode carries, and that of the free path needn't be the product of the other two. These medians follow whichever modes still carry the heat, so more scattering can raise them.", "Branches are counted from the lowest at each wavevector.", "The phonons' mesh has 729 wavevectors, and a listed mode's share of the heat is that of all its equivalent wavevectors together. The modes nearest Γ also stand for the longer waves that the mesh misses, so their shares, and those of the lowest frequencies, depend on the mesh.", "Tunnelling between branches is in the conductivity, and is left out of the shares of the heat and of the medians.", "The grains' walls are taken to scatter every phonon.", "The heat capacity and the diffusivity too are the vibrations' alone.", "Wavevectors q are in the reciprocal axes of the conventional cell.", "The remaining notes are on the crystal's structure and ground state.", "In our tests on oxides, the gap in r²SCAN with a U missed measured ones by 0.5 eV on average, and was about as often too wide as too narrow.", "r²SCAN+U can choose the wrong magnetic order, or give one to a crystal that really has none."], "structure": {"origin_choice": 2, "cell": {"a": 8.634}, "sites": [["Mn", "8a", 0.125, 0.125, 0.125], ["Rh", "16d", 0.5, 0.5, 0.5], ["O", "32e", 0.2627, 0.2627, 0.2627]], "relaxed_in": "r²SCAN+U (U = 1.7 eV on Mn)", "starting_structure": "a calculated one from the Materials Project"}, "values": {"conductivity_W_per_m_K": 19, "isotopically_pure_conductivity_W_per_m_K": 19, "conductivity_in_100_nm_grains_W_per_m_K": 11, "frequency_below_which_heat_is_carried_in_100_nm_grains_cm-1": {"50%": 110, "90%": 245}, "percent_of_heat_by_the_lowest_three_branches_in_100_nm_grains": 61, "lattice_thermal_diffusivity_mm2_per_s": 5.7, "isochoric_heat_capacity_MJ_per_m3_K": 3.33, "heat_carriers": {"median_free_path_nm": 59, "median_speed_km_per_s": 3.1, "median_lifetime_ps": 16, "percent_of_heat_capacity_that_carries_half_the_heat": 1.4}, "frequency_below_which_heat_is_carried_cm-1": {"50%": 81, "90%": 214}, "percent_of_heat_by_frequency_cm-1": {"0 to 50": 29, "50 to 100": 33, "100 to 150": 16, "150 to 200": 9, "200 to 250": 7, "250 to 300": 3, "over 300": 3}, "percent_of_heat_by_branch": {"1": 23, "2": 31, "3": 22, "4": 2, "5": 4, "6": 1, "7 to 42": 17}, "modes_that_carry_the_most_heat": [{"branch": 3, "at": "q = (1/9, 1/9, 1/9)", "equivalent_wavevectors": 8, "frequency_cm-1": 47, "speed_km_per_s": 6.3, "lifetime_ps": 53, "percent_of_heat": 5.7}, {"branch": 1, "at": "q = (2/9, 0, 0)", "equivalent_wavevectors": 6, "frequency_cm-1": 26, "speed_km_per_s": 3.1, "lifetime_ps": 180, "percent_of_heat": 3.4}, {"branch": 2, "at": "q = (2/9, 0, 0)", "equivalent_wavevectors": 6, "frequency_cm-1": 26, "speed_km_per_s": 3.1, "lifetime_ps": 180, "percent_of_heat": 3.4}, {"branch": 2, "at": "q = (1/3, 1/9, 1/9)", "equivalent_wavevectors": 24, "frequency_cm-1": 42, "speed_km_per_s": 3.0, "lifetime_ps": 59, "percent_of_heat": 3.2}, {"branch": 3, "at": "q = (1/3, 1/9, 1/9)", "equivalent_wavevectors": 24, "frequency_cm-1": 86, "speed_km_per_s": 5.8, "lifetime_ps": 16, "percent_of_heat": 3.1}, {"branch": 1, "at": "q = (1/9, 1/9, 1/9)", "equivalent_wavevectors": 8, "frequency_cm-1": 20, "speed_km_per_s": 2.7, "lifetime_ps": 150, "percent_of_heat": 3.0}, {"branch": 2, "at": "q = (1/9, 1/9, 1/9)", "equivalent_wavevectors": 8, "frequency_cm-1": 20, "speed_km_per_s": 2.7, "lifetime_ps": 150, "percent_of_heat": 3.0}, {"branch": 2, "at": "q = (2/9, 2/9, 0)", "equivalent_wavevectors": 12, "frequency_cm-1": 37, "speed_km_per_s": 3.1, "lifetime_ps": 92, "percent_of_heat": 2.8}], "heat_capacity_weighted_anharmonic_linewidth_percent_of_frequency": 0.83, "cubic_forces_at_classical_thermal_displacements_percent_of_harmonic": 21, "four_phonon_percent_of_heat_carrying_phonons_scattering": 11, "tunnelling_percent_of_conductivity": 2}, "ground_state": {"method": "r²SCAN+U", "program": "dft", "energy_above_hull_meV_per_atom": 0, "magnetic_order": "antiferromagnetic"}, "notes_on_the_results": {"notes": ["The conductivity would be 15% higher without four-phonon scattering, and unchanged in the relaxation-time approximation.", "Our own correction for the longest sound waves, which phono3py's mesh samples poorly, gives 10% of the conductivity.", "Tunnelling isn't calculated again for the mean values without four-phonon scattering, with one isotope of each element and in grains, but is held at 0.45 W/(m K).", "By the fitted force constants, the lowest optical mode at Γ is 175 cm⁻¹, with 85% of its kinetic energy on Rh and 15% on O; and the lowest mode of the waves that double the cell, at L, is 83 cm⁻¹, moving the atoms mostly across the wavevector, with 66% of its kinetic energy on Rh, 21% on O and 13% on Mn.", "A separate calculation of its harmonic spectrum, by frozen waves, found no imaginary mode at its own wavevectors."]}, "run_times": {"this_property": ["Drawing of randomly displaced supercells: 1 s on 4 vCPUs (AMD EPYC).", "r²SCAN+U single point, 35 runs (spin-polarised): from 28 s (42 atoms, 12 k-points) to 4.6 min (56 atoms, 12 k-points) on 4 vCPUs, summing to 53 min.", "r²SCAN+U single point, 12 runs (spin-polarised): from 28 s (70 atoms, 9 k-points) to 2.2 min (70 atoms, 12 k-points) on 16 vCPUs, summing to 10 min.", "r²SCAN+U single point (70 atoms, 9 k-points, spin-polarised): 4 s on one H100 GPU.", "PBEsol+U single point, 2 runs (14 atoms, spin-polarised): 10 s (4×4×4 k-mesh) and 23 s (6×6×6 k-mesh) on 4 vCPUs (Intel Xeon).", "PBEsol+U relaxation (14 atoms, 5×5×5 k-mesh, spin-polarised, 5 steps): 12 s on 4 vCPUs (AMD EPYC 9R45).", "PBEsol+U single point with band energies, 3 runs (14 atoms, 6×6×6 k-mesh, spin-polarised): from 13 s (bands at 26 k-points) to 32 s (bands at 47 k-points) on 4 vCPUs, summing to 67 s.", "PBEsol+U DFPT permittivity and Born charges with their ground state (14 atoms, 5×5×5 k-mesh, 6×6×6 k-mesh for the field's response in a reduced basis, spin-polarised): 3.4 min on 4 vCPUs (Intel Xeon Platinum 8488C).", "phono3py and FourPhonon, phonon Boltzmann transport with three-phonon scattering and randomly sampled four-phonon processes, after a fit of force constants to given forces (14 atoms, 729 three-phonon q-points): 83 s on 16 vCPUs (AMD EPYC).", "Together these used 7.0 vCPU-hours and 4 s of an H100."]}}